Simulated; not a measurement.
{"formula": "YMo2Fe10", "space_group": "Immm", "property": "magnetic ground state among collinear orders", "method": {"name": "r²SCAN", "program": "dft", "known_error": "On metals of V to Ni other than oxides and halides in our tests, it told rightly whether a magnet has a net moment or is an antiferromagnet in 82 of 96, made strong magnets' net moments 14% too large on average, and gave moments to 13 of 22 that have no magnetic order. Its competing phases and elements may have used any of our builds. Put on one zero, their energies agreed within 0.13 meV per atom in nine of ten, but about one magnetic run in fifty ended in another state."}, "notes": ["The moments are spins alone, and a site's is that within a sphere whose radius is about 0.4 of its atom's shortest bond.", "A label such as Fe1 counts that element's sites, in the structure's order.", "Moments that are too large can reverse the polarisation's sign, as they do in iron.", "r²SCAN puts the magnetic metals Cr, Fe and Co too low in energy beside many of their compounds, so one that has been made can seem unstable, most of all where that element is among its competing phases.", "In our tests r²SCAN made most magnetic metals' net moments too large, a few by over half. A weak moment can be several times too large, and even a large one may not be real."], "caution": "Some of these results are doubtful; see the notes after them.", "structure": {"cell": {"a": 4.84, "b": 8.531, "c": 8.597}, "sites": [["Y", "2a", 0, 0, 0], ["Mo", "4i", 0, 0, 0.3631], ["Fe", "4g", 0, 0.355, 0], ["Fe", "4h", 0, 0.2963, 0.5], ["Fe", "4j", 0.5, 0, 0.23], ["Fe", "8k", 0.25, 0.25, 0.25]], "relaxed_in": "r²SCAN", "starting_structure": "a calculated one from the Materials Project"}, "values": {"magnetic_order": "ferromagnetic", "kind_of_order_is_decided_in_this_method": true, "net_moment_μB_per_formula_unit": 23.16, "magnetisation_T": 1.52, "site_moments_μB": {"Y": -0.32, "Mo": -0.42, "Fe1": 2.94, "Fe2": 2.85, "Fe3": 2.6, "Fe4": 2.49}, "spin_polarisation_at_fermi_level_percent": -28, "list_of_orders": [{"order": "parallel spins", "energy_meV_per_magnetic_atom": 0}, {"order": "spins opposed in none of the Fe4–Fe4 pairs at 2.42 Å, none of the Fe3–Fe4 pairs at 2.46 Å, all of the Fe2–Fe4 pairs at 2.50 Å, none of the Fe1–Fe4 pairs at 2.62 Å and none of the Fe4–Fe4 pairs at 4.27 Å", "energy_meV_per_magnetic_atom": 174}, {"order": "spins opposed in none of the Fe4–Fe4 pairs at 2.42 Å, none of the Fe3–Fe4 pairs at 2.46 Å, none of the Fe2–Fe4 pairs at 2.50 Å, all of the Fe1–Fe4 pairs at 2.62 Å and none of the Fe4–Fe4 pairs at 4.27 Å", "energy_meV_per_magnetic_atom": 175}, {"order": "spins opposed in all of the Fe4–Fe4 pairs at 2.42 Å, half of the Fe3–Fe4 pairs at 2.46 Å, half of the Fe2–Fe4 pairs at 2.50 Å, half of the Fe1–Fe4 pairs at 2.62 Å and none of the Fe4–Fe4 pairs at 4.27 Å", "energy_meV_per_magnetic_atom": 207}]}, "measured": ["Measured on YFe10Mo2 (ThMn12 type, I4/mmm): saturation moment per atom 1 μB (4.2 K).", "Measured on YFe10Mo2 (ThMn12 type, I4/mmm): saturation moment per atom 1.31 μB (average per 3d transition metal atom).", "Measured on YFe10Mo2 (alloy, I4/mmm): saturation moment per atom 0.9692 μB (5 K, magnetometry)."], "ground_state": {"method": "r²SCAN", "program": "dft", "energy_above_hull_meV_per_atom": 65}, "notes_on_the_results": {"notes": ["By their coarse meshes of k-points, the list's energies can be several meV off.", "The polarisation is averaged over about 0.1 eV, and is negative since it favours the minority spin.", "The opposed moments on Y and Mo are too small to count in the order's name, and over 0.5 μB they would make it ferrimagnetic.", "This is the lowest state found from 24 collinear starts. The list's distances and energies, per Fe, are from rougher runs with fewer k-points, on the structure relaxed from parallel spins. With the two compared states relaxed and with the full k-points, the best other state lies 163 meV per Fe higher. The list leaves out further states, from +188 up."]}}